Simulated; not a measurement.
{"material": "amorphous SiO₂/largely crystalline HfO₂ with an oxide layer of Pa", "family": "dipole layers between amorphous silica and largely crystalline hafnia", "design": {"dopant": "Pa", "codopant": null, "share": 50}, "added_cations_1e14_per_cm2": {"Pa": 7.26}, "method": "Learned potentials made this structure. NEP89 quenched the two films, and PET-MAD relaxed them, and then, with every mass set to 25 u, melted the middle of the stack at 5000 K, held it at 3200 K for 4.5 ps, cooled it to 1400 K in 9 ps and then to 100 K, and relaxed it. r²SCAN at 500 eV (PAW, Γ point, dipole correction) then relaxed it for up to 12 steps, towards 0.12 eV/Å. Atoms tagged 0 stayed where the potentials put them, and those tagged 2 moved as one body. The undoped stacks' and crystalline oxides' values were calculated beforehand in the DFT code, with the same PAW files. A threshold shift is the vacuum step of a blank, which is the same stack with a layer of HfO₂, less this stack's.", "check_against_measurements": "This method missed its check: for six elements, differences between mean shifts were 0.32 V off, where 0.25 was allowed and predicting no change gives 0.44. That supports a large change's direction, and not its size. The other quantities are unchecked. No measured shift was compared for Pa.", "limits": "There is no silicon channel, gate metal or fixed charge, and the layer was put at the interface by hand. The potentials have no explicit long-range electrostatics. PET-MAD's energies favour large dipoles more than r²SCAN's do, so it probably exaggerates differences between layers. The slab's free faces can set its gap. The melt's height is fixed by an assumed volume for each oxide, which the added thickness mostly repeats.", "note": "This is one small glass. Its step scatters from glass to glass by 0.6 to 1.2 V, depending on the layer, so only the mean of many is a prediction. A state's shares are as the DFT code divides it among the atoms, and another division would give other shares.", "zero_of_the_shifts": "The blank only adds HfO₂ to HfO₂, which should shift nothing, yet its vacuum step lies 0.26 ± 0.05 V from that of the stack with no layer, for an unknown cause. So the zero of these shifts is unsure by about that much, and those from the blank were mostly more negative than the measured ones.", "threshold_shift_of_all_cells_V": {"mean": -0.263, "standard_error": 0.056, "cells": 127, "mean_from_the_stack_with_no_layer": 0.001}, "left_out_of_the_mean_because": "the gap was under 0.2 eV", "r2SCAN": {"vacuum_step_hafnia_less_silica_eV": -2.773, "slab_gap_eV": 0.029, "highest_filled_state_shares": {"O": 0.96, "Si": 0.04, "Hf": 0.0, "Pa": 0.0}, "lowest_empty_state_shares": {"O": 0.14, "Si": 0.0, "Hf": 0.01, "Pa": 0.85}, "threshold_shift_V": 1.507, "largest_force_left_eV_per_angstrom": 0.503, "dopants": {"Pa": {"effective_coordination_number": 5.62, "oxygen_bond_angstrom": 2.206, "share_of_its_oxygens_on_Si": 0.3, "share_of_its_oxygens_on_Hf": 0.59}}, "Si_O_Si_bridges": 41, "oxygens_on_one_Si": 14, "O_O_bonds": 0}, "structure_from_the_learned_potentials": {"cell_angstrom": [10.5, 10.5, 30.0], "elements": "O O Si O O O O O O Si Si O Si Si Si O O O Si O O O Si O O O Si Si O O Si O O O Si O Si O O Si O O O O O Si O Si O Si Si O O Si Si Si O O O O O Si O O O O Si Si O O O O Hf O O Hf Hf O O Hf O O O Hf O O O O O O O O O Hf O O O Hf Hf O O Hf O Hf O O Hf O Hf O Hf O O O Hf O Hf Hf O O O O O Hf Hf O Hf Hf Hf Hf O O O O O O Hf O O O O Hf O O O O O O O O Pa O O O O O O O O O Pa Pa O Pa O Pa O Pa Pa Pa O O", "tags": "0111101110000010111110111110000101101110001000100110001101101110110101012112212111112221121122221122211112222121211112222211211211111122112222221111111111111111111111111111", "positions_angstrom": [[4.499, 5.243, 8.174], [1.939, 2.942, 9.988], [5.701, 3.058, 13.977], [7.561, 7.888, 11.316], [3.376, 6.044, 16.018], [5.368, 9.921, 8.004], [6.148, 6.36, 12.889], [10.101, 2.093, 12.249], [1.18, 6.726, 14.119], [0.792, 3.009, 8.824], [7.914, 2.068, 6.55], [8.447, 5.785, 8.683], [2.76, 0.124, 5.81], [0.438, 2.083, 6.04], [8.194, 9.014, 12.295], [2.792, 8.955, 5.396], [7.808, 8.815, 13.872], [3.464, 10.252, 12.22], [9.881, 5.301, 12.584], [2.147, 7.837, 17.568], [3.681, 0.967, 14.511], [0.823, 3.657, 5.655], [1.973, 6.312, 11.37], [5.855, 0.991, 10.04], [4.159, 8.416, 19.086], [7.794, 2.304, 10.944], [2.864, 3.44, 11.21], [3.788, 9.513, 8.197], [1.086, 4.467, 8.106], [6.609, 2.054, 5.545], [2.963, 7.455, 6.227], [4.25, 3.953, 10.536], [4.731, 3.863, 5.92], [5.81, 1.915, 12.697], [4.322, 5.391, 9.739], [4.02, 1.155, 5.391], [2.105, 3.631, 20.04], [3.721, 0.529, 18.922], [5.026, 8.362, 11.59], [8.201, 5.135, 7.226], [9.337, 1.757, 5.797], [6.716, 5.608, 6.657], [9.078, 4.417, 11.524], [8.079, 3.522, 7.254], [2.84, 0.066, 7.429], [6.01, 0.874, 8.42], [2.858, 6.13, 10.009], [5.057, 2.26, 6.078], [9.622, 5.495, 6.456], [9.282, 2.877, 11.109], [6.67, 1.308, 11.411], [3.342, 8.028, 7.704], [1.396, 0.926, 5.35], [5.08, 5.308, 6.645], [3.568, 8.951, 11.301], [7.215, 5.71, 13.922], [7.493, 1.018, 7.741], [2.431, 4.844, 12.094], [0.312, 6.096, 18.804], [1.676, 6.366, 6.244], [5.58, 6.217, 10.315], [6.113, 7.169, 11.5], [9.927, 2.808, 9.636], [4.261, 6.503, 5.846], [3.405, 9.435, 9.78], [9.798, 9.086, 12.327], [0.707, 5.04, 6.593], [2.802, 0.885, 13.156], [0.707, 1.94, 7.622], [1.283, 0.389, 13.445], [5.08, 1.998, 7.69], [7.283, 10.39, 11.981], [9.075, 4.818, 23.112], [5.85, 7.784, 20.731], [6.802, 5.708, 18.81], [3.824, 2.231, 24.217], [7.324, 2.232, 24.219], [9.093, 5.162, 20.763], [5.573, 6.18, 24.592], [2.365, 9.343, 19.062], [2.177, 7.602, 20.464], [8.84, 5.146, 17.33], [0.311, 9.306, 19.283], [7.606, 6.803, 17.2], [0.32, 8.954, 22.836], [9.076, 3.376, 24.641], [3.823, 8.954, 22.832], [1.937, 4.958, 20.955], [4.945, 10.411, 16.627], [3.828, 6.232, 22.633], [8.313, 1.224, 14.093], [6.061, 2.059, 15.261], [7.318, 8.952, 22.834], [9.068, 10.066, 23.119], [7.322, 6.234, 22.633], [9.069, 0.932, 24.591], [8.944, 10.488, 21.019], [0.276, 6.797, 20.631], [5.571, 10.07, 23.122], [7.328, 3.703, 22.825], [2.073, 3.373, 24.635], [0.21, 0.744, 20.449], [5.599, 10.437, 20.898], [7.021, 1.851, 17.142], [9.141, 7.741, 21.009], [0.324, 6.234, 22.632], [5.576, 4.82, 23.11], [5.572, 0.935, 24.598], [0.32, 7.477, 24.222], [7.175, 0.474, 18.79], [3.822, 7.478, 24.222], [2.139, 10.438, 17.176], [9.068, 8.622, 24.646], [5.108, 2.737, 17.591], [5.518, 4.085, 19.247], [2.473, 8.866, 14.915], [7.568, 6.644, 20.551], [0.322, 2.23, 24.215], [2.072, 6.178, 24.588], [3.826, 3.702, 22.823], [2.072, 0.931, 24.588], [0.32, 0.983, 22.632], [3.855, 5.623, 18.853], [7.516, 1.485, 20.544], [7.318, 7.478, 24.223], [10.242, 1.092, 18.436], [2.049, 5.846, 17.783], [2.072, 10.065, 23.116], [6.016, 9.201, 19.221], [4.064, 6.779, 20.509], [2.129, 10.306, 20.934], [7.741, 8.178, 18.906], [4.275, 3.763, 14.232], [5.746, 2.498, 20.66], [3.83, 0.983, 22.634], [2.072, 8.621, 24.644], [3.963, 1.415, 20.64], [9.357, 2.445, 20.372], [7.319, 0.984, 22.635], [0.324, 3.703, 22.821], [5.569, 8.624, 24.65], [2.076, 4.817, 23.11], [9.072, 6.18, 24.59], [5.574, 3.378, 24.636], [1.737, 2.227, 20.726], [7.596, 10.494, 16.371], [2.846, 2.303, 12.34], [0.152, 4.296, 13.643], [0.377, 6.238, 11.626], [1.554, 2.548, 15.237], [10.138, 1.909, 14.433], [5.506, 5.192, 20.996], [3.664, 3.28, 19.781], [5.151, 8.769, 14.522], [8.844, 2.516, 16.644], [10.294, 10.276, 15.485], [7.386, 3.071, 18.845], [2.419, 7.844, 11.831], [9.202, 8.009, 16.673], [6.953, 4.088, 13.827], [0.627, 8.757, 14.045], [2.145, 4.747, 14.617], [1.06, 4.945, 16.315], [3.476, 1.376, 16.673], [8.75, 6.1, 13.442], [9.511, 9.819, 17.542], [1.412, 3.781, 18.586], [4.007, 8.206, 16.235], [9.521, 3.8, 18.567], [6.458, 10.331, 14.514], [5.846, 7.965, 17.234], [6.961, 6.229, 15.413]]}, "structure_after_r2SCAN": {"cell_angstrom": [10.5, 10.5, 30.0], "elements": "O O Si O O O O O O Si Si O Si Si Si O O O Si O O O Si O O O Si Si O O Si O O O Si O Si O O Si O O O O O Si O Si O Si Si O O Si Si Si O O O O O Si O O O O Si Si O O O O Hf O O Hf Hf O O Hf O O O Hf O O O O O O O O O Hf O O O Hf Hf O O Hf O Hf O O Hf O Hf O Hf O O O Hf O Hf Hf O O O O O Hf Hf O Hf Hf Hf Hf O O O O O O Hf O O O O Hf O O O O O O O O Pa O O O O O O O O O Pa Pa O Pa O Pa O Pa Pa Pa O O", "tags": "0111101110000010111110111110000101101110001000100110001101101110110101012112212111112221121122221122211112222121211112222211211211111122112222221111111111111111111111111111", "positions_angstrom": [[4.499, 5.243, 8.174], [1.964, 3.006, 9.986], [5.736, 3.316, 13.825], [7.616, 8.102, 11.198], [3.361, 6.492, 15.816], [5.368, 9.921, 8.004], [6.159, 6.559, 12.714], [10.062, 2.3, 12.273], [0.945, 7.008, 14.099], [0.792, 3.009, 8.824], [7.914, 2.068, 6.55], [8.447, 5.785, 8.683], [2.76, 0.124, 5.81], [0.438, 2.083, 6.04], [8.28, 9.194, 12.19], [2.792, 8.955, 5.396], [7.916, 9.028, 13.782], [3.334, 10.364, 12.189], [9.942, 5.513, 12.51], [2.226, 8.279, 17.398], [3.796, 1.168, 14.414], [0.823, 3.657, 5.655], [2.01, 6.439, 11.26], [5.856, 1.055, 10.032], [4.192, 9.23, 18.746], [7.764, 2.536, 10.909], [2.888, 3.573, 11.171], [3.788, 9.513, 8.197], [1.086, 4.467, 8.106], [6.609, 2.054, 5.545], [2.963, 7.455, 6.227], [4.293, 4.127, 10.571], [4.731, 3.863, 5.92], [5.858, 2.076, 12.645], [4.329, 5.53, 9.701], [4.02, 1.155, 5.391], [2.349, 4.357, 19.917], [3.411, 1.469, 18.619], [5.119, 8.661, 11.552], [8.201, 5.135, 7.226], [9.337, 1.757, 5.797], [6.716, 5.608, 6.657], [9.163, 4.59, 11.469], [8.079, 3.522, 7.254], [2.84, 0.066, 7.429], [6.01, 0.874, 8.42], [2.828, 6.191, 9.896], [5.057, 2.26, 6.078], [9.622, 5.495, 6.456], [9.274, 3.048, 11.075], [6.697, 1.472, 11.334], [3.342, 8.028, 7.704], [1.396, 0.926, 5.35], [5.08, 5.308, 6.645], [3.589, 9.079, 11.291], [7.235, 5.936, 13.741], [7.493, 1.018, 7.741], [2.418, 4.983, 12.046], [0.372, 6.657, 18.628], [1.676, 6.366, 6.244], [5.512, 6.5, 10.2], [6.138, 7.425, 11.357], [9.943, 2.81, 9.647], [4.261, 6.503, 5.846], [3.38, 9.504, 9.766], [9.885, 9.269, 12.27], [0.707, 5.04, 6.593], [2.806, 1.038, 13.123], [0.707, 1.94, 7.622], [1.271, 0.718, 13.549], [5.08, 1.998, 7.69], [7.38, 10.596, 11.93], [9.236, 5.595, 22.834], [5.976, 8.533, 20.243], [7.18, 6.275, 18.54], [3.984, 3.009, 23.94], [7.484, 3.01, 23.942], [9.179, 5.848, 20.505], [5.733, 6.958, 24.315], [2.364, 10.027, 18.776], [2.357, 8.354, 20.255], [9.028, 5.725, 16.849], [0.386, 9.399, 18.975], [7.738, 7.343, 16.804], [0.48, 9.732, 22.558], [9.237, 4.153, 24.364], [3.984, 9.731, 22.555], [2.228, 5.766, 20.7], [5.248, 11.013, 16.831], [3.988, 7.01, 22.356], [8.37, 1.381, 14.042], [6.114, 2.376, 15.139], [7.478, 9.73, 22.557], [9.228, 10.844, 22.841], [7.482, 7.011, 22.356], [9.229, 1.71, 24.314], [9.212, 11.266, 20.736], [0.417, 7.669, 20.335], [5.732, 10.848, 22.844], [7.488, 4.481, 22.548], [2.233, 4.151, 24.358], [0.455, 1.689, 20.256], [5.694, 11.21, 20.486], [7.198, 2.377, 16.946], [9.202, 8.448, 20.81], [0.484, 7.012, 22.355], [5.736, 5.598, 22.833], [5.732, 1.713, 24.32], [0.481, 8.254, 23.944], [7.522, 1.075, 18.586], [3.982, 8.256, 23.944], [2.626, 10.654, 16.747], [9.228, 9.399, 24.369], [5.35, 3.383, 17.384], [5.724, 4.747, 18.971], [2.402, 9.033, 14.626], [7.651, 7.395, 20.277], [0.482, 3.008, 23.938], [2.232, 6.956, 24.311], [3.986, 4.48, 22.546], [2.232, 1.709, 24.311], [0.48, 1.761, 22.355], [4.061, 6.324, 18.568], [7.703, 2.186, 20.264], [7.478, 8.255, 23.945], [10.85, 1.324, 18.298], [2.185, 6.323, 17.589], [2.232, 10.843, 22.839], [6.126, 9.878, 18.604], [4.207, 7.512, 20.2], [2.184, 11.001, 20.649], [7.966, 8.838, 18.49], [4.333, 4.026, 14.143], [5.943, 3.24, 20.416], [3.99, 1.761, 22.357], [2.232, 9.398, 24.367], [4.166, 2.111, 20.345], [9.57, 3.219, 20.077], [7.479, 1.761, 22.358], [0.484, 4.481, 22.544], [5.729, 9.402, 24.373], [2.236, 5.595, 22.833], [9.232, 6.958, 24.313], [5.735, 4.155, 24.359], [2.036, 3.029, 20.755], [7.714, 10.837, 16.293], [2.914, 2.446, 12.303], [0.204, 4.518, 13.613], [0.424, 6.416, 11.534], [1.814, 2.962, 15.221], [10.278, 2.249, 14.403], [5.712, 5.968, 20.698], [3.868, 4.004, 19.514], [5.239, 9.258, 14.481], [9.031, 2.846, 16.35], [10.395, 10.736, 15.58], [7.589, 3.667, 18.581], [2.583, 7.868, 11.796], [9.394, 8.462, 16.246], [6.996, 4.317, 13.646], [0.367, 8.939, 14.242], [2.215, 5.095, 14.522], [1.157, 5.292, 16.243], [3.689, 1.924, 16.434], [8.77, 6.317, 13.305], [9.512, 10.255, 17.524], [1.469, 4.407, 18.573], [3.933, 8.733, 16.022], [9.568, 4.808, 18.493], [6.704, 10.719, 14.369], [5.933, 8.393, 17.01], [6.964, 6.494, 15.216]]}, "run_times": ["melt and quench of 2 cells with the learned potential PET-MAD, 64 runs (172 atoms): 2,159 to 5,336 s each on 4 vCPUs (AMD EPYC, Intel Xeon).", "r²SCAN relaxation, 128 runs (172 atoms): 265 to 5,356 s each on 16 vCPUs (AMD EPYC, Intel Xeon).", "HSE06 single point, 4 runs (172 atoms): 489 to 1,378 s each on 16 vCPUs (AMD EPYC, Intel Xeon)."]}